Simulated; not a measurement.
{"formula": "Ti6FeTe2", "space_group": "P-62m", "property": "plasma frequency and Fermi velocity", "method": {"name": "r²SCAN", "program": "The DFT code and BoltzTraP2 26.3.1", "known_error": "In our tests on 28 metals, its plasma frequencies missed the measured ones by 13% in the median and were mostly too high, most of all in the magnets Fe and FeSn, at 1.7 and 2.6 times the measured."}, "notes": ["BoltzTraP2 interpolated the bands from 120 irreducible k-points. The sums over the Fermi surface are at 300 K, without spin–orbit coupling. The plasma frequency is Drude's, unscreened. All electrons are taken to have one mean free path λ, which isn't calculated. Correlations that make electrons heavier are left out.", "These are the figures of the magnetic order that is given, and can change much with that order.", "The remaining notes are on the crystal's structure and ground state.", "r²SCAN can give a metal moments that are too large, or that the real one lacks, and can choose the wrong order."], "structure": {"cell": {"a": 7.269, "c": 3.421}, "sites": [["Ti", "3f", 0.3958, 0, 0], ["Ti", "3g", 0.7594, 0, 0.5], ["Fe", "1a", 0, 0, 0], ["Te", "2d", "1/3", "2/3", 0.5]], "relaxed_in": "r²SCAN", "starting_structure": "a calculated one from the Alexandria database"}, "values": {"plasma_frequency_eV": 2.66, "rms_fermi_velocity_1e5_m_per_s": 2.55, "resistivity_times_mean_free_path_1e-16_ohm_m2": 18.3, "lowest_plasma_frequency_eV": 1.41, "highest_plasma_frequency_eV": 4.15, "resistivity_times_mean_free_path_along_best_axis_1e-16_ohm_m2": 7.67, "resistivity_times_mean_free_path_along_worst_axis_1e-16_ohm_m2": 59.9, "spin_polarisation_of_current_percent": 22}, "ground_state": {"method": "r²SCAN", "program": "dft", "energy_above_hull_meV_per_atom": 51, "magnetic_order": "ferrimagnetic"}, "notes_on_the_results": {"notes": ["The plasma frequency is 1.41 eV in the ab plane and 4.15 along c, with a root mean square of 2.66.", "The resistivity times λ is 59.9 × 10⁻¹⁶ Ω m² in the ab plane and 7.67 along c, with a harmonic mean of 18.3.", "The mean plasma frequency is 2.08 eV for the majority spin and 1.66 eV for the minority spin, which add in squares. In these sums the two spins have 0.33 and 0.39 states per eV and atom, with root-mean-square velocities of 2.94 and 2.16 × 10⁵ m/s. With one relaxation time, the current's spin polarisation is 22%, in favour of the majority spin."]}, "run_times": {"this_property": ["r²SCAN single point with band energies, 3 runs (9 atoms, 720 k-points, spin-polarised): from 14 s (bands at 120 k-points) to 34 s (bands at 320 k-points) on 16 vCPUs (AMD EPYC), summing to 68 s.", "BoltzTraP2, band interpolation and Boltzmann transport, 2 runs (9 atoms): 5 s (19 bands, 64 irreducible k-points) and 7 s (20 bands, 120 irreducible k-points) on 4 vCPUs (AMD EPYC).", "Together these used 19 vCPU-minutes."]}}